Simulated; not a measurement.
{"formula": "Na8Ga2O7", "space_group": "P2_1/c", "property": "point defect", "of": {"defect": "interstitial H"}, "method": {"name": "HSE06 supercell at one k-point, with the atoms held where r²SCAN left them after a search in PBEsol, and corrected for its size", "program": "VASP 6.6.1, with our DFT code for the band gap and the permittivities, and pydefect 0.10.1 for the correction"}, "notes": ["Charges from +1 to −1 were calculated, in a supercell of 68 atoms whose images lie 8.6 Å apart. There, at one mean-value k-point, away from Γ, VASP relaxed eleven defect structures with PBEsol, and then, with r²SCAN, the best at each charge that the defect held. A relaxation stops, often at its first step in the second functional, once it is predicted to gain under 4 meV more in the first or 8 meV in the second, and that gain is counted. One that runs out of steps may have up to 50 meV left. The size correction (after Kumagai and Oba) uses a static permittivity of 7.4 to 9.9 by axis.", "Only its likeliest places were calculated, so a lower one may have been missed. Only the nearest neighbours are listed, so longer bonds may be left out.", "The remaining notes are on the crystal's structure and ground state.", "The gap in r²SCAN is typically 20 to 30% too narrow, by our tests."], "caution": "Some of these results are doubtful; see the notes after them.", "values": {"host_band_gap_eV": 3.98, "stable_charges": null, "transition_levels": [{"charges": "+1/-1", "above_valence_band_eV": null, "below_conduction_band_eV": null}]}, "structure": {"cell": {"a": 8.611, "b": 10.914, "c": 9.969, "beta": 107.69}, "sites": [["Na", "4e", -0.0002, 0.2321, 0.1277], ["Na", "4e", 0.0687, 0.0281, 0.6434], ["Na", "4e", 0.1596, 0.5039, 0.4828], ["Na", "4e", 0.2132, 0.2502, 0.9294], ["Na", "4e", 0.2435, 0.5539, 0.7904], ["Na", "4e", 0.3824, 0.026, 0.5781], ["Na", "4e", 0.3946, 0.7402, 0.4679], ["Na", "4e", 0.4139, 0.0381, 0.8566], ["Ga", "4e", 0.1927, 0.7158, 0.154], ["Ga", "4e", 0.4068, 0.2026, 0.226], ["O", "4e", 0.0446, 0.6526, 0.6073], ["O", "4e", 0.1729, 0.616, 0.9976], ["O", "4e", 0.1784, 0.6184, 0.3013], ["O", "4e", 0.2503, 0.1757, 0.6834], ["O", "4e", 0.3979, 0.1115, 0.379], ["O", "4e", 0.394, 0.1106, 0.0675], ["O", "4e", 0.3971, 0.7021, 0.7175]], "relaxed_in": "r²SCAN", "starting_structure": "a measured one from the Crystallography Open Database"}, "ground_state": {"method": "r²SCAN", "program": "our DFT code", "energy_above_hull_meV_per_atom": 0, "magnetic_order": "none"}, "notes_on_the_results": {"notes": ["VASP then ran HSE06 on three of the defect's structures and on the perfect cell, with the atoms held. Those are the states that were stable in r²SCAN or might become so, and the hybrid hasn't tested any other charge. The valence-band top is the perfect cell's highest level, moved by r²SCAN's step from its k-point to the true top, and the gap of 4.0 eV is HSE06's by our DFT code.", "As the Fermi level rises through the gap, the defect's charge seems to go from +1 to −1. (+1/−1) isn't settled: at a charge of 0, the study in r²SCAN, with self-interaction taken out, traps its electron, and the hybrid binds it less than that study does, and by under 0.6 eV if at all, on a structure from that study. Whatever that state's energy, the charges +1 and −1 cross 3.40 eV above the valence-band top and 0.58 eV below the conduction-band bottom, so the donor level is at least that deep. The charge of −1 may not be stable at all, since the state at a charge of 0 may lie lower.", "Counting from the valence-band top, the study from r²SCAN's energies, in the same gap, has (+1/0) at 2.96 eV; (0/−1) unsettled at 3.55 eV. That study's energy at a charge of 0 isn't plain r²SCAN's, whose self-interaction tends to spread a carrier. The trapped electron's energy is taken from its orbital, as calculated in the same structure without that carrier. Not all of that study's levels are settled.", "At a charge of +1, it has 1 O at 0.97 Å. At a charge of −1, it has 4 Na at 2.03 to 2.13 Å.", "With self-interaction taken out, the study in r²SCAN traps an electron 1.02 eV from the conduction-band bottom, at a charge of 0. Methods can differ by half an eV or more on such a carrier, even on one structure.", "These further numbers aren't settled. A state at a charge of 0 isn't counted, since a carrier is bound less than in r²SCAN with its self-interaction taken out. If it is counted, then by HSE06's own states, at +1, 0 and −1, the metastable (+1/0) lies 0.08 eV below the conduction-band bottom.", "HSE06 often makes so wide a gap too narrow, by a few tenths of an eV or, in the widest, by over 2 eV, so levels may lie further from one edge or both than is given, and one just inside the true gap may be missed."], "on_the_method": {"known_error": "This sort of defect wasn't checked systematically, but donors' levels deeper than 0.1 eV were 0.3 eV from measured ones on average, and anion vacancies' 0.5 eV."}}, "run_times": {"this_property": ["Our DFT code, r²SCAN single point (68 atoms, 12 k-points): 8 s on 16 vCPUs (AMD EPYC).", "Our DFT code, HSE06 single point with band energies (68 atoms, 12 k-points, bands at 1 k-point): 4.1 min on 32 vCPUs (AMD EPYC).", "Our DFT code, r²SCAN single point with band energies (68 atoms, 24 k-points, bands at 4 k-points): 17 s on 16 vCPUs (AMD EPYC).", "Our DFT code, r²SCAN DFPT Γ-point phonons, permittivity and Born charges with their ground state (68 atoms, 12 k-points, further k-points of its own for the field's response): 6.3 min on 16 vCPUs (AMD EPYC).", "pydefect, finite-size charge corrections, 17 runs: 1 to 3 s each on 4 vCPUs (AMD EPYC), summing to 33 s.", "Its runs, timed or not, include those on the perfect crystal, and the semilocal search for the defect's structures."]}}